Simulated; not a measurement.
{"formula": "Sc2Ir3PtSi4", "space_group": "P-4m2", "property": "plasma frequency and Fermi velocity", "method": {"name": "r²SCAN", "program": "The DFT code and BoltzTraP2 26.3.1", "known_error": "In our tests on 28 metals, its plasma frequencies missed the measured ones by 13% in the median and were mostly too high, most of all in the magnets Fe and FeSn, at 1.7 and 2.6 times the measured."}, "notes": ["BoltzTraP2 interpolated the bands from 315 irreducible k-points. The sums over the Fermi surface are at 300 K, without spin–orbit coupling. The plasma frequency is Drude's, unscreened. All electrons are taken to have one mean free path λ, which isn't calculated. Correlations that make electrons heavier are left out."], "values": {"plasma_frequency_eV": 3.96, "rms_fermi_velocity_1e5_m_per_s": 5.47, "resistivity_times_mean_free_path_1e-16_ohm_m2": 17.4, "lowest_plasma_frequency_eV": 2.43, "highest_plasma_frequency_eV": 4.53, "resistivity_times_mean_free_path_along_best_axis_1e-16_ohm_m2": 13.2, "resistivity_times_mean_free_path_along_worst_axis_1e-16_ohm_m2": 49.5}, "structure": {"cell": {"a": 3.981, "c": 10.014}, "sites": [["Sc", "2g", 0, 0.5, 0.2574], ["Ir", "1a", 0, 0, 0], ["Ir", "2g", 0, 0.5, 0.6324], ["Pt", "1b", 0.5, 0.5, 0], ["Si", "1c", 0.5, 0.5, 0.5], ["Si", "1d", 0, 0, 0.5], ["Si", "2g", 0, 0.5, 0.8619]], "relaxed_in": "r²SCAN", "starting_structure": "a calculated one from the Alexandria database"}, "ground_state": {"method": "r²SCAN", "program": "dft", "energy_above_hull_meV_per_atom": 39, "magnetic_order": "none"}, "notes_on_the_results": {"notes": ["The plasma frequency is 4.53 eV in the ab plane and 2.43 along c, with a root mean square of 3.96. On their own k-mesh, these sums have 0.32 states per eV and atom at the Fermi level.", "The resistivity times λ is 13.2 × 10⁻¹⁶ Ω m² in the ab plane and 49.5 along c, with a harmonic mean of 17.4."]}, "run_times": {"this_property": ["r²SCAN single point with band energies (10 atoms, 294 k-points, bands at 56 k-points): 12 s on 4 vCPUs (AMD EPYC).", "r²SCAN single point with band energies, 4 runs (10 atoms, 294 k-points): from 10 s (bands at 140 k-points) to 23 s (bands at 320 k-points) on 16 vCPUs (AMD EPYC), summing to 66 s.", "BoltzTraP2, band interpolation and Boltzmann transport, 3 runs (10 atoms, 6 bands): from 5 s (56 irreducible k-points) to 5 s (315 irreducible k-points) on 4 vCPUs (AMD EPYC), summing to 15 s.", "Together these used 19 vCPU-minutes."]}}